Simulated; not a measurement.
{"formula": "Ba4PdSI2", "space_group": "P2/m", "property": "electric field gradients and quadrupole couplings", "method": {"name": "r²SCAN+rVV10", "program": "dft", "known_error": "In our tests on 74 crystals, none a known magnet or with a U, 83 quadrupole couplings lay typically 10% from the measured ones, but small ones can be far off, and in four salts with nearly degenerate d orbitals Fe's Mössbauer splittings were mostly 1.6 to 3 times too large."}, "notes": ["The gradients are for atoms at rest. Vzz is the tensor's principal value of largest size. A coupling is the size of eQVzz/h, for the isotope's tabulated quadrupole moment Q (Stone, IAEA, INDC(NDS)-0833, 2021). A site's number counts its element's sites in the structure's order.", "Spin–orbit coupling is left out, which can move the gradients at and beside I. In our tests it moved some heavy elements' by next to nothing, and Bi's in Bi₂Se₃ by over half.", "The gradients are those of the magnetic state, whose order, uneven filling of the orbitals or slight distortion can give a site a gradient or an asymmetry that the structure's symmetry forbids. Where it makes a site's atoms differ, the largest is given. An NQR line leaves out the hyperfine field of that order, which would split it."], "caution": "Some of these results are doubtful; see the notes after them.", "values": {"sites": {"Ba1": {"Vzz_1e21_V_per_m2": -1.54, "asymmetry": 0.09, "isotope": "137Ba", "quadrupole_coupling_size_MHz": 8.77, "highest_NQR_line_MHz": 4.39}, "Ba2": {"Vzz_1e21_V_per_m2": -2.32, "asymmetry": 0.6, "isotope": "137Ba", "quadrupole_coupling_size_MHz": 13.2, "highest_NQR_line_MHz": 7.0}, "Pd": {"Vzz_1e21_V_per_m2": null}, "S": {"Vzz_1e21_V_per_m2": 1.01, "asymmetry": 0.45, "isotope": "33S", "quadrupole_coupling_size_MHz": 1.69, "highest_NQR_line_MHz": 0.874}, "I1": {"Vzz_1e21_V_per_m2": 4.12, "asymmetry": 0.21, "Vzz_axis": "at 39° to its shortest bond (to Ba)", "isotope": "127I", "quadrupole_coupling_size_MHz": 68.6, "highest_NQR_line_MHz": 20.4}, "I2": {"Vzz_1e21_V_per_m2": 4.12, "asymmetry": 0.09, "Vzz_axis": "at 24° to its shortest bond (to Ba)", "isotope": "127I", "quadrupole_coupling_size_MHz": 68.6, "highest_NQR_line_MHz": 20.5}}}, "structure": {"cell": {"a": 8.189, "b": 4.547, "c": 8.71, "beta": 107.76}, "sites": [["Ba", "2m", 0.2675, 0, 0.7929], ["Ba", "2n", 0.2272, 0.5, 0.2], ["Pd", "1a", 0, 0, 0], ["S", "1e", 0.5, 0.5, 0], ["I", "1f", 0, 0.5, 0.5], ["I", "1g", 0.5, 0, 0.5]], "relaxed_in": "r²SCAN+rVV10", "starting_structure": "a calculated one from the Alexandria database"}, "ground_state": {"method": "r²SCAN+rVV10", "program": "dft", "energy_above_hull_meV_per_atom": 29, "magnetic_order": "ferromagnetic", "kind_of_order_is_decided_in_this_method": false}, "notes_on_the_results": {"notes": ["In 10²¹ V/m², Vzz comes out as −6.15 (asymmetry 0.81) at Pd. That isn't given as a value, since it's what is left of large parts that cancel, on which our codes have disagreed.", "By Löwdin's projections, I1's p orbital along the axis of Vzz holds 1.75 electrons, and the two across it 1.78 each on average; I2's p orbital along the axis of Vzz holds 1.74 electrons, and the two across it 1.78 each on average. These counts move charge from anions to cations, so they compare only between sites with like neighbours, and to about 0.03 electron. In our tests an imbalance of under 0.2 electron followed the gradient poorly.", "At Ba1, Ba2 and S, a coarser mesh of k-points may change the gradient by up to a quarter, or by 0.04 × 10²¹ V/m² where it is small.", "Where the asymmetry is near 1, Vzz's sign and axis say little.", "The remaining notes are on the crystal's structure and ground state.", "The magnetic order is undecided, since the lowest states are too close to rank with confidence. DFT often gives a metal weak moments that the real one lacks, so this one's may not be real."]}, "run_times": {"this_property": ["r²SCAN+rVV10 single point with electric field gradients, 2 runs (8 atoms, spin-polarised): 2.9 min (616 k-points) and 5.1 min (1,260 k-points) on 16 vCPUs (Intel Xeon).", "r²SCAN+rVV10 single point (8 atoms, 288 k-points, spin-polarised): 1.9 min on 16 vCPUs (Intel Xeon).", "Together these used 2.6 vCPU-hours."]}}